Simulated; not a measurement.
{"formula": "La2In2Ge", "space_group": "Cmcm", "property": "relaxed structure and formation energy", "method": {"name": "r²SCAN", "program": "dft", "known_error": "On alloys and other crystals with few anions or none in our tests, it missed measured formation enthalpies by 0.05 eV per atom and volumes by 1.5% on average. Its competing phases and elements may have used any of our builds. Put on one zero, their energies agreed within 0.13 meV per atom in nine of ten, but about one magnetic run in fifty ended in another state."}, "notes": ["A learned potential took the relaxation's first steps, and DFT finished it. No distortion of lower symmetry was looked for, except any that an order of spins or orbitals brings, so the crystal may be unstable against one.", "The hull is built from a list of measured and predicted phases of these elements, in the same method. Most of those were relaxed by a learned potential and then loosely by DFT, which in a few left the potential's cell as it was.", "The states at the Fermi level are averaged over about 0.1 eV.", "A label such as La1 counts that element's sites, in the structure's order.", "The formation energy is relative to double hcp La, tetragonal In and diamond Ge.", "Our list of phases has no other structure of this formula, so none was compared."], "caution": "Some of these results are doubtful; see the notes after them.", "structure": {"cell": {"a": 4.263, "b": 28.353, "c": 4.756}, "sites": [["La", "4c", 0, 0.0773, 0.25], ["La", "4c", 0, 0.7057, 0.25], ["In", "4c", 0, 0.3771, 0.25], ["In", "4c", 0, 0.4753, 0.25], ["Ge", "4c", 0, 0.8176, 0.25]], "relaxed_in": "r²SCAN", "before_relaxation": {"source": "a calculated one from the Open Quantum Materials Database", "space_group": "Cmcm", "cell": {"a": 4.234, "b": 28.529, "c": 4.786}, "sites": [["La", "4c", 0, 0.078, 0.25], ["La", "4c", 0, 0.7051, 0.25], ["In", "4c", 0, 0.3763, 0.25], ["In", "4c", 0, 0.475, 0.25], ["Ge", "4c", 0, 0.8148, 0.25]]}}, "values": {"formation_energy_eV_per_atom": -0.752, "energy_above_hull_meV_per_atom": 35, "cohesive_energy_eV_per_atom": 4.06, "band_gap_eV": 0.0, "states_at_fermi_level_per_eV_per_atom": 0.45, "unenhanced_sommerfeld_coefficient_mJ_per_K2_per_mol_of_atoms": 1.07, "density_g_per_cm3": 6.7, "volume_Å3_per_atom": 28.74, "magnetic_order": "ferromagnetic", "kind_of_order_is_decided_in_this_method": true, "net_moment_μB_per_formula_unit": 0.41, "dimensions_of_bonding": 3, "is_polar": false, "nearest_neighbours_Å": {"In–Ge": 2.72, "In–In": 2.76, "La–Ge": 3.17, "La–In": 3.34}, "neighbours": {"La1": "10 In (4 at 3.45, 4 at 3.52 and 2 at 3.59 Å) and 2 Ge at 3.81 Å", "La2": "5 Ge (1 at 3.17 and 4 at 3.26 Å) and 2 In at 3.34 Å", "In1": "2 Ge at 2.72 Å, 1 In at 2.78 Å and 6 La (2 at 3.34 and 4 at 3.45 Å)", "In2": "3 In (2 at 2.76 and 1 at 2.78 Å) and 6 La (4 at 3.52 and 2 at 3.59 Å)", "Ge": "2 In at 2.72 Å (103° apart) and 7 La (1 at 3.17, 4 at 3.26 and 2 at 3.81 Å)"}, "lowest_mixture_of_other_formulas": [{"formula": "LaIn2", "space_group": "Imma", "share_of_atoms": 0.514, "formation_energy_eV_per_atom": -0.67, "structure_is_from": "the Materials Project"}, {"formula": "La2InGe2", "space_group": "P4/mbm", "share_of_atoms": 0.286, "formation_energy_eV_per_atom": -0.868, "structure_is_from": "the Materials Project"}, {"formula": "La4Ge3", "space_group": "I-43d", "share_of_atoms": 0.2, "formation_energy_eV_per_atom": -0.974, "structure_is_by_analogy": true}], "energy_above_that_mixture_meV_per_atom": 35}, "notes_on_the_results": {"notes": ["The relaxed crystal is itself among the listed phases, one built by analogy with a form of La₂Al₂Ge.", "DFT often gives a metal weak moments that the real one lacks, so this one's may not be real."]}, "run_times": {"relaxation_and_ground_state": ["The learned potential PET-MAD, first guess at the structure, which DFT may not use (10 atoms): 12 s on 4 vCPUs (AMD EPYC).", "r²SCAN single point, 6 runs (10 atoms): from 12 s (120 k-points, light settings) to 89 s (120 k-points, spin-polarised, light settings) on 4 vCPUs, summing to 3.3 min.", "r²SCAN single point, 7 runs: from 11 s (10 atoms, 200 k-points, spin-polarised, light settings) to 34 s (20 atoms, 80 k-points, spin-polarised, light settings) on 16 vCPUs (AMD EPYC), summing to 2.3 min.", "r²SCAN relaxation, 2 runs (10 atoms, 160 k-points, 5 steps): 15 s and 21 s (spin-polarised) on 16 vCPUs (AMD EPYC).", "r²SCAN single point with band energies (10 atoms, 432 k-points, bands at 177 k-points, spin-polarised): 38 s on 16 vCPUs (AMD EPYC).", "Together these used 71 vCPU-minutes."]}}